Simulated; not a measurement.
{"formula": "Rh2S3", "space_group": "Pbcn", "property": "relaxed structure and ground state", "method": {"name": "r²SCAN", "program": "dft", "in_general": "The crystal is relaxed with density functional theory in a plane-wave PAW code, using r²SCAN, a meta-GGA functional, with spin. DFT starts from a learned potential's guess (PET-MAD or PET-OMat) where that lies near the starting structure, and from the starting structure too where the guess goes far. A few collinear magnetic orders are tried wherever a moment survives, and the relaxation keeps the starting symmetry unless such an order lowers it. All this is at 0 K, for perfectly ordered crystals, without zero-point energy, spin–orbit coupling, a Hubbard U or long-range dispersion forces."}, "values": {"volume_Å3_per_atom": 15.75, "density_g_per_cm3": 6.37, "formation_energy_eV_per_atom": -0.626, "cohesive_energy_eV_per_atom": 4.57, "band_gap_eV": 0.46, "least_direct_gap_eV": 0.46, "magnetic_order": "none"}, "structure": {"cell": {"a": 8.513, "b": 6.005, "c": 6.163}, "sites": [["Rh", "8d", 0.1064, 0.2487, 0.0327], ["S", "4c", 0, 0.548, 0.25], ["S", "8d", 0.1515, 0.1092, 0.3935]], "relaxed_in": "r²SCAN", "starting_structure": "a measured one from the Crystallography Open Database", "before_relaxation": {"space_group": "Pbcn", "cell": {"a": 8.462, "b": 5.985, "c": 6.138}, "sites": [["Rh", "8d", 0.1065, 0.2483, 0.0338], ["S", "4c", 0, 0.5475, 0.25], ["S", "8d", 0.1518, 0.1094, 0.393]]}}, "measured": ["Measured at an unlisted temperature: a = 8.462 Å, b = 5.985 Å and c = 6.138 Å (Parthé et al., Acta Crystallographica, 1967; COD 9007492). The relaxed volume is 1.4% larger. In the measured cell, the relaxed fractional coordinates put every atom within 0.01 Å of its measured place."], "notes_on_the_results": {"notes": ["Relaxed Rh₂S₃: space group Pbcn, 20 atoms in the primitive cell, 15.75 Å³ per atom, 6.37 g/cm³", "Neighbours: Rh has 6 S at 2.31 to 2.42 Å [RhS₆ octahedron, angles 79 to 109°]. S1 has 4 Rh (2 at 2.31 and 2 at 2.42 Å). S2 has 4 Rh (1 at 2.35, 2 at 2.39 and 1 at 2.41 Å). The shortest Rh–Rh distance is 3.23 Å.", "Formation energy: −0.626 eV per atom, from fcc Rh (space group Fm-3m) and orthorhombic S₈ (space group Fddd).", "Cohesive energy: 4.57 eV per atom, from free atoms. The elements' own are Rh 5.44, S 2.95. The calculated values leave out spin–orbit coupling, which lowers the cohesive energy of this crystal by 0.08 eV per atom, to 4.49. That estimate has only the changes in the elements' own cohesive energies.", "Magnetism: no moments survive from a start with parallel spins.", "Band gap (r²SCAN): 0.46 eV, direct, at Γ."]}, "run_times": {"this_calculation": ["r²SCAN single point, 2 runs (20 atoms): 21 s (108 k-points) and 43 s (36 k-points, spin-polarised) on 4 vCPUs (Intel Xeon).", "r²SCAN single point (20 atoms, 192 k-points): 13 s on 16 vCPUs (Intel Xeon).", "r²SCAN relaxation (20 atoms, 72 k-points, 7 steps): 38 s on 16 vCPUs (Intel Xeon).", "r²SCAN single point with band energies (20 atoms, 72 k-points, bands at 102 k-points): 20 s on 16 vCPUs (Intel Xeon).", "r²SCAN single point with band energies (20 atoms, 72 k-points, bands at 4 k-points): 16 s on 4 vCPUs (Intel Xeon).", "Together these used 24 vCPU-minutes."]}}